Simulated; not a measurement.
{"formula": "Ag2WSe4", "space_group": "I-42m", "property": "Pockels effect", "method": {"name": "r²SCAN perturbation theory for χ⁽²⁾, the Raman tensors and the Born charges, and r²SCAN+rVV10 finite displacements for the vibrations at Γ, in a clamped cell at 0 K and at low optical frequency", "program": "The DFT code, with our own scripts for combining those by Veithen, Gonze and Ghosez's formula", "known_error": "In our tests on three crystals whose gaps in r²SCAN are under 1.5 eV, CdSe's r was 0.9 times the measured one, GaAs's 1.4 times, and CuCl's had the wrong sign."}, "notes": ["r is in Voigt's notation, with x, y and z along a, b and c. Symmetry gives the entries that aren't listed, and all change sign in the inverted crystal.", "Each largest value is over all polarisations of the light and directions of the field. The field's sense, which isn't given, is the one that makes r positive, and its parts' signs follow that.", "A field E changes the refractive index n by −n³rE/2.", "The values leave out spin–orbit coupling.", "The remaining notes are on the crystal's structure and ground state.", "r²SCAN+rVV10 puts Cu's and Ag's filled d levels too high, so such a compound's gap is typically 0.6 to 1.1 eV too narrow, and can close."], "values": {"largest_r_pm_per_V": 3.54, "largest_n3r_pm_per_V": 64.3, "largest_n3r_over_the_permittivity_along_the_field_pm_per_V": 8.82, "of_the_largest_r": {"light_polarised": "at θ = 53° from z and φ = 45° from x", "field": "at θ = 59° from z and φ = 45° from x", "electrons_part_pm_per_V": 4.23, "ions_part_pm_per_V": -0.68, "clamped_permittivity_along_the_field": 7.46, "vibrations_that_give_most": [{"frequency_cm-1": 279, "part_pm_per_V": -0.44, "kinetic_energy": "60% on Se and 37% on W"}, {"frequency_cm-1": 114, "part_pm_per_V": -0.36, "kinetic_energy": "57% on Ag, 27% on Se and 16% on W"}, {"frequency_cm-1": 90, "part_pm_per_V": -0.15, "kinetic_energy": "35% on W, 32% on Se and 32% on Ag"}]}, "of_the_largest_n3r_over_the_permittivity": {"light_polarised": "at θ = 62° from z and φ = 45° from x", "field": "at θ = 42° from z and φ = 45° from x", "refractive_index": 2.645, "r_pm_per_V": 3.42, "electrons_part_pm_per_V": 4.05, "ions_part_pm_per_V": -0.63, "clamped_permittivity_along_the_field": 7.17, "vibrations_that_give_most": [{"frequency_cm-1": 279, "part_pm_per_V": -0.3, "kinetic_energy": "60% on Se and 37% on W"}, {"frequency_cm-1": 90, "part_pm_per_V": -0.27, "kinetic_energy": "35% on W, 32% on Se and 32% on Ag"}]}, "r_pm_per_V": {"r41": -3.16, "r63": -2.88}, "electrons_parts_pm_per_V": {"r41": -3.79, "r63": -3.36}, "ions_parts_pm_per_V": {"r41": 0.64, "r63": 0.48}, "refractive_indices_for_light_polarised": {"across c": 2.684, "along c": 2.524}}, "structure": {"cell": {"a": 5.991, "c": 10.372}, "sites": [["Ag", "4c", 0, 0.5, 0], ["W", "2a", 0, 0, 0], ["Se", "8i", 0.218, 0.218, 0.1437]], "relaxed_in": "r²SCAN+rVV10", "starting_structure": "a calculated one, made by putting other elements into a structure from the Materials Project or the Crystallography Open Database and relaxing it with the learned potential PET-OMat"}, "ground_state": {"method": "r²SCAN+rVV10", "program": "dft", "energy_above_hull_meV_per_atom": 94, "magnetic_order": "none"}, "notes_on_the_results": {"notes": ["The electrons' response keeps r²SCAN's own gap, which is about 1.2 eV on its k-mesh, though a mesh can miss the band edges. The cell is clamped, as above its acoustic resonances, so the part that a piezoelectric strain adds is left out.", "The product n³r is largest for about the same light and field as r."]}, "run_times": {"this_property": ["r²SCAN DFPT Raman tensors and χ⁽²⁾ with their ground state (7 atoms, 4×4×4 k-mesh, 5×5×5 k-mesh for the density and further k-points of its own for the field's response): 1.8 min on 16 vCPUs (AMD EPYC).", "r²SCAN+rVV10 finite-difference Γ-point phonons with their ground state (7 atoms, 147 k-points): 2.2 min on 4 vCPUs (Intel Xeon 6975P-C).", "r²SCAN DFPT permittivity and Born charges with their ground state (7 atoms, 147 k-points, further k-points of its own for the field's response): 38 s on 4 vCPUs (Intel Xeon Platinum 8488C).", "Together these used 40 vCPU-minutes."]}}